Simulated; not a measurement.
{"formula": "Ti2Sn3O10", "space_group": "Cmm2", "property": "lattice thermal conductivity", "of": {"temperature_K": 300}, "method": {"name": "the phonons' Boltzmann equation with three-phonon, four-phonon and isotope scattering, and wave-like tunnelling between branches, on forces from r²SCAN", "program": "The DFT code, phono3py 4.13 and FourPhonon 1.3, with our own scripts for the force constants", "known_error": "Our test against measurement left out runs that failed such a check."}, "notes": ["The crystal is taken as perfectly ordered, and any mixing of its elements on one kind of site, as in a solid solution, would usually lower the conductivity, and greatly if their masses differ widely.", "An element's sites are numbered in the order in which the structure lists them.", "Wavevectors q are in the reciprocal axes of the conventional cell.", "The values leave out spin–orbit coupling.", "The remaining notes are on the crystal's structure and ground state.", "The gap in r²SCAN is typically 20 to 30% too narrow, by our tests."], "caution": "Some of these results are doubtful; see the notes after them.", "values": {"conductivity_W_per_m_K": null}, "structure": {"cell": {"a": 6.634, "b": 6.643, "c": 15.552}, "sites": [["Ti", "2a", 0, 0, 0], ["Ti", "2a", 0, 0, 0.1942], ["Ti", "2a", 0, 0, 0.5923], ["Ti", "2b", 0, 0.5, 0.4989], ["Sn", "2a", 0, 0, 0.3975], ["Sn", "2a", 0, 0, 0.7962], ["Sn", "2b", 0, 0.5, 0.0977], ["Sn", "2b", 0, 0.5, 0.2973], ["Sn", "2b", 0, 0.5, 0.692], ["Sn", "2b", 0, 0.5, 0.8984], ["O", "4d", 0.297, 0, 0.1965], ["O", "4d", 0.2971, 0, 0.9987], ["O", "4d", 0.3008, 0, 0.5899], ["O", "4d", 0.3058, 0, 0.7954], ["O", "4d", 0.3085, 0, 0.4012], ["O", "4e", 0, 0.1869, 0.0973], ["O", "4e", 0, 0.1912, 0.2928], ["O", "4e", 0, 0.191, 0.6906], ["O", "4e", 0, 0.1909, 0.9018], ["O", "4e", 0, 0.1989, 0.5008]], "relaxed_in": "r²SCAN", "starting_structure": "a calculated one from the Materials Project"}, "ground_state": {"method": "r²SCAN", "program": "dft", "energy_above_hull_meV_per_atom": 32, "magnetic_order": "none"}, "notes_on_the_results": {"notes": ["The conductivity isn't settled, since the mesh of phonons is too coarse for it.", "The solution itself came to 5.95 W/(m K), as a mean over directions. That and the figures below may be far off, and count as no values. The force constants were fitted to the forces in 70 randomly displaced supercells, with Born charges found by perturbation theory with r²SCAN.", "By direction, the solution came to 6.24 W/(m K) along a, 6.09 along b and 5.53 along c. These values by direction aren't settled, since the mesh of phonons is too coarse for them.", "The heat capacity is 2.70 MJ/(m³ K). In displacements as large as classical thermal motion's, the cubic forces are 14% of the harmonic ones. The strongest bonds set that figure, which says little of a loosely held atom. Over all the modes, most of which carry little heat, the phonons' widths are on average 3.3% of their frequencies. Four-phonon collisions make 15% of the scattering of those that carry the heat.", "Half of the heat is carried by phonons below 92 cm⁻¹, and nine tenths below 223, in a spectrum that reaches 787. Half is carried by free paths of over 16 nm, in modes that hold 1.0% of the heat capacity. Half is carried by phonons that are faster than 3.4 km/s, and half by those that live longer than 3.6 ps. These medians follow whichever modes still carry the heat, so more scattering can raise them.", "By frequency, in steps of 50 cm⁻¹ from zero, the shares of the heat are 23, 35, 22, 9, 4 and 3%, with 5% above 300. By branch, counted from the lowest at each wavevector, the first 6 carry 23, 17, 9, 6, 5 and 6%, and the other 84 together 35%.", "These are the 8 modes with the largest shares of the heat on this mesh of 150 wavevectors, each with its number of equivalent wavevectors, its frequency, speed and lifetime, and their joint share: branch 2 at q = (0, 0, 1/3), ×2, 30 cm⁻¹, 4.1 km/s, 60 ps, 4.5%; branch 2 at q = (0, 1/5, 0), ×2, 39 cm⁻¹, 3.8 km/s, 44 ps, 4.3%; branch 1 at q = (0, 1/5, 0), ×2, 28 cm⁻¹, 2.6 km/s, 86 ps, 4.2%; branch 1 at q = (1/5, 1/5, 1/3), ×8, 62 cm⁻¹, 3.8 km/s, 15 ps, 4.0%; branch 1 at q = (0, 1/5, 1/3), ×4, 40 cm⁻¹, 3.3 km/s, 32 ps, 3.8%; branch 1 at q = (1/5, 1/5, 0), ×4, 57 cm⁻¹, 3.8 km/s, 24 ps, 3.6%; branch 3 at q = (1/5, 0, 1/3), ×4, 58 cm⁻¹, 4.6 km/s, 14 ps, 3.2%; branch 2 at q = (1/5, 0, 0), ×2, 43 cm⁻¹, 4.1 km/s, 20 ps, 2.3%. The modes nearest Γ also stand for the longer waves that the mesh misses, so their shares, and those of the lowest frequencies, depend on the mesh. The four-phonon rates are sampled at random, so the lifetime and share of a mode that is scattered mostly that way can be far off.", "It would be 26% higher without four-phonon scattering, 1% higher with one isotope of each element, and the same by relaxation times, which treat every collision as resisting the flow. Tunnelling between modes gives 16% of it, or 0.94 W/(m K), which is left out of the shares of the heat above. Our own correction for the longest sound waves, which phono3py's mesh samples poorly, gives 14% of the conductivity. In grains of 100 nm, whose walls scatter every phonon, it is 4.57 W/(m K), or 77% as much. That includes 0.94 W/(m K) of tunnelling, which was calculated again with the walls' scattering added to the modes' widths. Of the heat in those grains, tunnelling aside, half is carried below 108 cm⁻¹ and nine tenths below 259, and the lowest three branches carry 36%. Tunnelling isn't calculated again for the mean values without four-phonon scattering and with one isotope of each element, but is held at 0.94 W/(m K).", "By the fitted force constants, the lowest optical mode at Γ is 56 cm⁻¹, moving the atoms mostly along b, with 70% of its kinetic energy on Ti (35% on Ti4 and 31% on Ti3) and 25% on Sn; and the lowest mode of the waves that double the cell, at q = (0, 0, 1/2), is 39 cm⁻¹, moving the atoms mostly along b, with 44% of its kinetic energy on Sn (19% on Sn5 and 12% on Sn1), 39% on Ti (19% on Ti4 and 19% on Ti3) and 17% on O. Under 40 cm⁻¹ the fit can be off by tens of cm⁻¹, and can hide a weak instability. A mode can be low because its atoms are heavy, so these shares needn't show which atom is held most loosely.", "In its harmonic spectrum, by frozen waves, a mode at Γ or on the zone's boundary is too soft, beside the calculation's noise, to be sure of its frequency or that it's real."]}, "run_times": {"this_property": ["Drawing of randomly displaced supercells: 3 s on 4 vCPUs (AMD EPYC).", "r²SCAN single point, 74 runs: from 9 s (90 atoms, 4 k-points) to 48 s (150 atoms, 2×2×2 k-mesh) on 16 vCPUs (AMD EPYC), summing to 23 min.", "r²SCAN DFPT permittivity and Born charges with their ground state (30 atoms, 50 k-points, further k-points of its own for the field's response): 40 s on 16 vCPUs (AMD EPYC).", "phono3py and FourPhonon, phonon Boltzmann transport with three-phonon scattering and randomly sampled four-phonon processes, after a fit of force constants to given forces (30 atoms, 150 three-phonon q-points): 10 min on 16 vCPUs (AMD EPYC).", "Together these used 9.1 vCPU-hours."]}}